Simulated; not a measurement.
{"formula": "Rb2PbBe2F8", "space_group": "R-3m", "property": "electric field gradients and quadrupole couplings", "method": {"name": "r²SCAN", "program": "dft", "known_error": "In our tests on 74 crystals, 83 quadrupole couplings of various elements lay typically 10% from the measured ones, and within 25% four times in five, though small ones can be far off."}, "notes": ["The gradients are for atoms at rest. Vzz is the tensor's principal value of largest size. A coupling is the size of eQVzz/h, for the isotope's tabulated quadrupole moment Q (Stone, IAEA, INDC(NDS)-0833, 2021). A site's number counts its element's sites in the structure's order.", "Spin–orbit coupling is left out, which can move the gradients at and beside Pb. In our tests it moved some heavy elements' by next to nothing, and Bi's in Bi₂Se₃ by over half.", "We haven't compared a gradient at Pb with measurement, so the known error doesn't cover it.", "The remaining notes are on the crystal's structure and ground state.", "Without spin–orbit coupling, the gap in r²SCAN of a halide of Tl or Pb is typically about 10% too narrow.", "With spin–orbit coupling a gap in r²SCAN is usually too narrow, so it needn't be nearer the real one than the gap without."], "structure": {"cell": {"a": 5.496, "c": 21.408}, "sites": [["Rb", "6c", 0, 0, 0.202], ["Pb", "3a", 0, 0, 0], ["Be", "6c", 0, 0, 0.3983], ["F", "6c", 0, 0, 0.327], ["F", "18h", 0.1544, 0.8456, 0.5771]], "relaxed_in": "r²SCAN", "starting_structure": "a calculated one, made by putting other elements into a structure from the Materials Project or the Crystallography Open Database and relaxing it with the learned potential PET-OMat"}, "values": {"sites": {"Rb": {"Vzz_1e21_V_per_m2": -3.39, "asymmetry": 0.0, "Vzz_axis": "along c (towards a neighbouring F)", "isotope": "87Rb", "quadrupole_coupling_size_MHz": 10.9, "highest_NQR_line_MHz": 5.47}, "Pb": {"Vzz_1e21_V_per_m2": -15.9, "asymmetry": 0.0}, "Be": {"Vzz_1e21_V_per_m2": -0.109, "asymmetry": 0.0, "isotope": "9Be", "quadrupole_coupling_size_MHz": 0.139, "highest_NQR_line_MHz": 0.07}, "F1": {"Vzz_1e21_V_per_m2": 4.16, "asymmetry": 0.0}, "F2": {"Vzz_1e21_V_per_m2": 4.5, "asymmetry": 0.65}}}, "ground_state": {"method": "r²SCAN", "program": "dft", "energy_above_hull_meV_per_atom": 0, "magnetic_order": "none"}, "run_times": {"this_property": ["r²SCAN single point with electric field gradients (13 atoms, 196 k-points): 7 s on 4 vCPUs (AMD EPYC)."]}}